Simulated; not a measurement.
{"series": "Capture at the levels of V_Si–H_i in 4H-SiC", "what_changes": "the charge", "about": "These values are gathered from the members' own records, and the series may have further members that aren't given here. A pair of members is compared in the methods that have both. The methods disagree on it if two put it in opposite orders, each by more than any stated margin, and it's otherwise too close to tell if one is within that margin. Signs are counted likewise. A percentage is null where the mean size is within the margin. Agreement between methods doesn't show that they're right.", "quantities": [{"quantity": "the level above the valence band, in eV", "methods_and_checks": ["DFT, in supercells of 120 to 224 sites, with the screened hybrid HSE06, r²SCAN with 1/ε∞ of exact exchange (DD-r²SCAN), the middle-range hybrid HISS and plain r²SCAN. Each has its own band edges and its own curves, along the line between the two charges' minima. A small v is a vacancy. HSE06's levels passed their lab check, missing 55 measured ones, mostly in Si, Ge and GaN, by 0.13 eV on average (10% of the gap), while HISS's and r²SCAN's failed it. HSE06's differences within a host missed by 0.14 eV, nearly their own mean size, its only three in oxides were about 0.4 eV too shallow, and no gate oxide or silicon nitride was checked."], "members": [{"member": "(+2/+1)", "note": "It lies on the quasi-cubic site of Si.", "HSE06": 0.66, "DD-r²SCAN": 0.78, "HISS": 0.59, "r²SCAN": 0.55}, {"member": "(+1/0)", "note": "It lies on the quasi-cubic site of Si.", "HSE06": 1.25, "DD-r²SCAN": 1.33, "HISS": 1.27, "r²SCAN": 1.05}, {"member": "(-1/-2)", "note": "It lies on the quasi-cubic site of Si.", "HSE06": 2.49, "DD-r²SCAN": 2.57, "HISS": 2.57, "r²SCAN": 2.25}], "agreement": {"margin": 0.03, "all methods": {"on_each_member's_sign": {"agree": 3, "disagree": 0}, "on_each_pair's_order": {"agree": 3, "disagree": 0}}, "DD-r²SCAN against HSE06": {"on_each_member's_sign": {"agree": 3, "disagree": 0}, "on_each_pair's_order": {"agree": 3, "disagree": 0}, "mean_difference": 0.0933, "mean_absolute_difference_as_percent_of_the_mean_size": 6.4, "mean_absolute_difference_in_changes_between_members_as_percent_of_their_mean_size": 2.2}, "HISS against HSE06": {"on_each_member's_sign": {"agree": 3, "disagree": 0}, "on_each_pair's_order": {"agree": 3, "disagree": 0}, "mean_difference": 0.01, "mean_absolute_difference_as_percent_of_the_mean_size": 3.9, "mean_absolute_difference_in_changes_between_members_as_percent_of_their_mean_size": 8.2}, "r²SCAN against HSE06": {"on_each_member's_sign": {"agree": 3, "disagree": 0}, "on_each_pair's_order": {"agree": 3, "disagree": 0}, "mean_difference": -0.183, "mean_absolute_difference_as_percent_of_the_mean_size": 12.5, "mean_absolute_difference_in_changes_between_members_as_percent_of_their_mean_size": 7.1}}}, {"quantity": "the mean of the two charges' relaxation energies, in eV", "methods_and_checks": ["DFT, in supercells of 120 to 224 sites, with the screened hybrid HSE06, r²SCAN with 1/ε∞ of exact exchange (DD-r²SCAN), the middle-range hybrid HISS and plain r²SCAN. Each has its own band edges and its own curves, along the line between the two charges' minima. A small v is a vacancy. These missed their lab check: 20 in HSE06, mostly in GaN, were too large by 0.17 eV on average (53% of their mean), as an offset and not a factor, though changes within a host were good to 28%."], "members": [{"member": "(+2/+1)", "note": "It lies on the quasi-cubic site of Si.", "HSE06": 0.49, "DD-r²SCAN": 0.49, "HISS": 0.52, "r²SCAN": 0.44}, {"member": "(+1/0)", "note": "It lies on the quasi-cubic site of Si.", "HSE06": 0.51, "DD-r²SCAN": 0.51, "r²SCAN": 0.45}, {"member": "(-1/-2)", "note": "It lies on the quasi-cubic site of Si.", "HSE06": 0.35, "HISS": 0.4, "r²SCAN": 0.31}]}, {"quantity": "the classical barrier to capturing an electron, in eV, where the level is in the gap and the curves give one under 2.5", "methods_and_checks": ["DFT, in supercells of 120 to 224 sites, with the screened hybrid HSE06, r²SCAN with 1/ε∞ of exact exchange (DD-r²SCAN), the middle-range hybrid HISS and plain r²SCAN. Each has its own band edges and its own curves, along the line between the two charges' minima. A small v is a vacancy. These missed their lab check: half of 16 in HSE06 were 0.12 to 2.3 eV where the measured activation energy is under 0.09, so a high one doesn't show that the real capture is slow."], "members": [{"member": "(+2/+1)", "note": "It lies on the quasi-cubic site of Si. HSE06's is over 2.5."}, {"member": "(+1/0)", "note": "It lies on the quasi-cubic site of Si. r²SCAN's rests on an extended curve."}, {"member": "(-1/-2)", "note": "It lies on the quasi-cubic site of Si.", "HSE06": 0.07, "r²SCAN": 0.0}]}, {"quantity": "the classical barrier to capturing a hole, in eV, where the level is in the gap and the curves give one under 2.5", "methods_and_checks": ["DFT, in supercells of 120 to 224 sites, with the screened hybrid HSE06, r²SCAN with 1/ε∞ of exact exchange (DD-r²SCAN), the middle-range hybrid HISS and plain r²SCAN. Each has its own band edges and its own curves, along the line between the two charges' minima. A small v is a vacancy. These missed their lab check: half of 16 in HSE06 were 0.12 to 2.3 eV where the measured activation energy is under 0.09, so a high one doesn't show that the real capture is slow."], "members": [{"member": "(+2/+1)", "note": "It lies on the quasi-cubic site of Si.", "HSE06": 0.01, "DD-r²SCAN": 0.03, "HISS": 0.0, "r²SCAN": 0.0}, {"member": "(+1/0)", "note": "It lies on the quasi-cubic site of Si. DD-r²SCAN's and HISS's rest on an extended curve."}, {"member": "(-1/-2)", "note": "It lies on the quasi-cubic site of Si. HSE06's is over 2.5."}]}]}